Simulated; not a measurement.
{"formula": "ScRh2Sb2", "space_group": "Pmmn", "property": "Bader charges", "method": {"name": "r²SCAN, with Bader's analysis of the density", "program": "our DFT code", "known_error": "In our tests on over 100 crystals, our DFT code's and VASP's mean charges of an element differed by 0.01 e in the median, and by about 0.3 e at most, in perchlorates, where our DFT code's match a calculation with all the electrons."}, "notes": ["Sites are numbered by element in the order of the structure's list, and are given only where an element's atoms differ by 0.05 e or more.", "A Bader charge is not an oxidation state: in a salt it's usually smaller, and in an alloy it also counts how the atoms share the space.", "Our own script averages the atoms' charges, and gives any maximum of the density on a bond between two like atoms of a non-metal or metalloid to those atoms.", "Electrons between the atoms, as in an electride, count as an atom's unless the density has a maximum there.", "The values leave out spin–orbit coupling."], "structure": {"origin_choice": 2, "cell": {"a": 4.262, "b": 4.587, "c": 10.022}, "sites": [["Sc", "2a", 0.25, 0.25, 0.1784], ["Rh", "2b", 0.25, 0.75, 0.3419], ["Rh", "2b", 0.25, 0.75, 0.972], ["Sb", "2a", 0.25, 0.25, 0.4858], ["Sb", "2a", 0.25, 0.25, 0.8309]], "relaxed_in": "r²SCAN", "starting_structure": "a calculated one from the Alexandria database"}, "values": {"mean_charges_e": {"Sc": 1.58, "Rh": -0.88, "Sb": 0.09}, "charges_of_unlike_sites_e": {"Sb1": 0.22, "Sb2": -0.04}, "mean_basin_volumes_Å3": {"Sc": 10.9, "Rh": 20.4, "Sb": 23.2}}, "ground_state": {"method": "r²SCAN", "program": "our DFT code", "energy_above_hull_meV_per_atom": 96, "magnetic_order": "none"}, "run_times": {"this_property": ["Our DFT code, r²SCAN single point with Bader charges (10 atoms, 432 k-points): 25 s on 4 vCPUs (AMD EPYC)."]}}